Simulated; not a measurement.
{"formula": "AgInS2", "space_group": "Pna2_1", "property": "point defect", "of": {"defect": "Ag on In's site"}, "method": {"name": "DD-RSH-CAM supercell at one k-point, with the atoms held where r²SCAN left them after a search in PBEsol, and corrected for its size", "program": "VASP 6.6.1, with our DFT code for the band gap and the permittivities, and pydefect 0.10.1 for the correction", "known_error": "This sort of defect wasn't checked systematically, but donors' levels deeper than 0.1 eV were 0.4 eV from measured ones on average, and anion vacancies' 0.2 eV."}, "notes": ["Charges from +2 to −4 were calculated, in a supercell of 48 atoms whose images lie 9.8 Å apart. There, at one mean-value k-point, away from Γ, VASP relaxed 20 defect structures with PBEsol, and then, with r²SCAN, the best at each charge that the defect held. A relaxation stops, often at its first step in the second functional, once it is predicted to gain under 4 meV more in the first or 8 meV in the second, and that gain is counted. One that runs out of steps may have up to 50 meV left. The size correction (after Kumagai and Oba) uses a static permittivity of 9.1 to 9.7 by axis.", "The remaining notes are on the crystal's structure and ground state.", "r²SCAN puts Cu's and Ag's filled d levels too high, so such a compound's gap is typically 0.6 to 1.1 eV too narrow, and can close."], "caution": "Some of these results are doubtful; see the notes after them.", "values": {"stable_charges": null, "transition_levels": null}, "structure": {"cell": {"a": 7.049, "b": 8.297, "c": 6.744}, "sites": [["Ag", "4a", 0.0883, 0.124, 0], ["In", "4a", 0.0771, 0.6258, -0.0046], ["S", "4a", 0.0719, 0.6217, 0.3637], ["S", "4a", 0.0892, 0.1285, 0.3786]], "relaxed_in": "r²SCAN", "starting_structure": "a measured one from the Crystallography Open Database"}, "ground_state": {"method": "r²SCAN", "program": "our DFT code", "energy_above_hull_meV_per_atom": 0, "magnetic_order": "none"}, "notes_on_the_results": {"notes": ["VASP then ran DD-RSH-CAM on six of the defect's structures and on the perfect cell, with the atoms held. Those are the states that were stable in r²SCAN or might become so, and the hybrid hasn't tested any other charge. The valence-band top is the perfect cell's highest level, moved by r²SCAN's step from its k-point to the true top, and the gap of 2.1 eV is DD-RSH-CAM's by our DFT code. DD-RSH-CAM's share of exact exchange falls from 100% at short range to 16% at long range, which is the inverse of the crystal's electronic permittivity, and is half way between at 0.4 Å.", "Its levels in DD-RSH-CAM aren't settled, since at a charge of +1 a carrier has a wide orbital, which in so small a cell gains up to 0.3 eV too much by exchange with itself.", "Counting from the valence-band top, the study from r²SCAN's energies, in HSE06's gap of 1.6 eV, has (0/−1) at 0.74 eV; (−1/−2) at 1.34 eV. That puts (0/−1) 0.86 eV and (−1/−2) 0.26 eV below HSE06's conduction-band bottom.", "These further numbers aren't settled. By DD-RSH-CAM's own states, at +2, +1, 0, −1 and −2, (+1/0) lies 0.30 eV above the valence-band top, (0/−1) lies 0.53 eV above the valence-band top and (−1/−2) lies 0.78 eV below the conduction-band bottom. The energy of so spread a hole depends on the cell. At its one k-point, the perfect crystal's highest filled level lies 0.18 eV below the valence-band top, and the hole gains up to 0.27 eV by exchange with itself.", "Another form of this crystal is 1 meV per atom lower, so this one may be unstable to a distortion that this supercell can't hold."]}, "run_times": {"this_property": ["Our DFT code, r²SCAN DFPT permittivity and Born charges with their ground state (16 atoms, 72 k-points, 294-point k-mesh for the density and further k-points of its own for the field's response): 2.6 min on 16 vCPUs (AMD EPYC).", "Our DFT code, RPA@r²SCAN dielectric matrix at one q-point with its ground state (16 atoms, 2 k-points, 1,645 empty bands, 150 eV screening cutoff): 31 s on 16 vCPUs (AMD EPYC).", "Our DFT code, DD-RSH-CAM single point (16 atoms, 54 k-points): 4.2 min on 16 vCPUs (AMD EPYC).", "Our DFT code, r²SCAN single point (16 atoms, 36 k-points): 14 s on 4 vCPUs (AMD EPYC).", "Our DFT code, HSE06 single point (16 atoms, 54 k-points): 3.7 min on 16 vCPUs (AMD EPYC).", "Our DFT code, r²SCAN single point with band energies (16 atoms, 54 k-points, bands at 4 k-points): 22 s on 4 vCPUs (AMD EPYC).", "Our DFT code, r²SCAN DFPT Γ-point phonons, permittivity and Born charges with their ground state (16 atoms, 72 k-points, 294-point k-mesh for the density and further k-points of its own for the field's response): 3.9 min on 16 vCPUs (AMD EPYC).", "pydefect, finite-size charge corrections, 32 runs: 1 to 5 s each on 4 vCPUs, summing to 70 s.", "Its runs, timed or not, include those on the perfect crystal, and the semilocal search for the defect's structures."]}}